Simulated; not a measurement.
{"formula": "Ta6Ni16Si7", "space_group": "Fm-3m", "property": "thermal expansion", "method": {"name": "the quasi-harmonic approximation to first order (Grüneisen's relation), by finite displacements in r²SCAN", "program": "The DFT code for the forces and stresses, with our own scripts for the phonons and their sums", "known_error": "In our test of r²SCAN on 24 metals, mostly elements, the mean coefficient near 300 K was typically 10% from the measured one, and nine in ten were within 27%."}, "notes": ["The phonons are frozen waves at one special wavevector, in a supercell of 58 atoms, with the crystal pulled and pushed by up to 0.8%.", "The modes and the stiffness are kept as at 0 K, so above 300 K a real crystal's coefficient usually rises further than these do.", "The full quasi-harmonic approximation, which lets the crystal soften as it swells and here, as a simplification, takes each frequency as a straight line in the strain, is no surer than the first order.", "In our test, a finer set of wavevectors typically moved the Grüneisen parameter of a group of modes by under 0.1, but by up to 0.4, and its mean frequency by up to 6%.", "The listed modes are at the volume of 0 K, and their Grüneisen parameters are for pressure from all sides. A single mode's is less sure than a group's, above all at a low frequency.", "Left out are defects, melting and other changes of phase, and any anharmonicity beyond the modes' shift with strain.", "A mean coefficient is over the directions, and at one temperature unless a range is named. The bulk moduli are Reuss's bound. Those at 0 and 300 K are the static lattice's at those temperatures' volumes, so they have only the softening that comes from swelling. The modes are grouped by frequency, and their Grüneisen parameters are weighted by heat capacity. Those, the thermal pressures and any compliances are at the volume of 0 K with zero-point motion, and the mean coefficient is the thermal pressure over three times the modulus there.", "The values leave out spin–orbit coupling."], "values": {"mean_linear_expansion_at_300_K_1e-6_per_K": 8.2, "mean_linear_expansion_by_temperature_1e-6_per_K": {"100 K": 4.4, "200 K": 7.2, "300 K": 8.2, "400 K": 8.6, "500 K": 8.9, "700 K": 9.1, "1000 K": 9.2, "1300 K": 9.3}, "mean_linear_expansion_from_300_to_1000_K_1e-6_per_K": 8.9, "fully_quasi_harmonic_expansion_at_300_K_1e-6_per_K": 8.6, "electrons_part_of_expansion_1e-6_per_K": 0.1, "mean_gruneisen_parameter_at_300_K": 1.92, "mean_frequency_by_third_of_the_modes_cm-1": {"lowest": 128, "middle": 211, "highest": 356}, "gruneisen_parameter_by_third_of_the_modes": {"lowest": 2.0, "middle": 1.9, "highest": 1.9}, "part_of_mean_expansion_by_third_of_the_modes_1e-6_per_K": {"lowest": 3.0, "middle": 2.8, "highest": 2.4}, "thermal_pressure_at_300_K_MPa_per_K": 6.0, "zero_point_swelling_percent_of_volume": 0.45, "volume_at_300_K_Å3_per_atom": 12.03, "density_at_300_K_g_per_cm3": 10.57, "static_bulk_modulus_GPa": 248, "bulk_modulus_at_0_K_GPa": 244, "bulk_modulus_at_300_K_GPa": 239, "heat_capacity_at_constant_pressure_at_300_K_J_per_K_mol_atoms": 22.9, "specific_heat_at_300_K_J_per_g_K": 0.299, "electrons_part_of_heat_capacity_J_per_K_mol_atoms": 0.4, "calculated_wavevectors": [{"at": "X", "modes_as_cm-1_and_gruneisen_parameter": [[84, 1.3], [84, 1.8], [84, 1.8], [90, 1.8], [90, 1.8], [98, 1.6], [101, 1.9], [109, 2.0], [109, 2.0], [114, 2.2], [114, 2.2], [117, 2.0], [121, 1.9], [121, 1.9], [126, 2.2], [128, 2.2], [129, 2.2], [133, 2.1], [148, 1.7], [153, 2.2], [153, 2.2], [155, 2.3], [156, 1.9], [156, 1.9], [161, 2.2], [164, 2.2], [172, 2.1], [172, 2.1], [177, 1.84], [181, 1.95], [181, 1.95], [183, 1.49], [185, 2.16], [187, 2.15], [188, 1.96], [190, 1.85], [190, 1.85], [191, 1.93], [191, 1.93], [192, 1.93], [197, 1.91], [197, 1.91], [202, 1.89], [204, 2.21], [216, 2.02], [218, 1.92], [220, 2.02], [220, 2.02], [222, 2.36], [224, 1.53], [232, 1.76], [238, 1.78], [238, 1.78], [241, 1.8], [241, 1.8], [246, 2.25], [250, 1.98], [256, 1.95], [259, 2.0], [259, 2.0], [260, 1.99], [260, 1.99], [261, 1.92], [268, 1.99], [277, 2.02], [280, 2.03], [308, 2.12], [312, 2.04], [312, 2.04], [316, 2.02], [316, 2.02], [334, 1.87], [372, 1.78], [383, 1.78], [383, 1.78], [384, 1.76], [384, 1.76], [390, 1.78], [428, 1.74], [428, 1.74], [428, 1.73], [448, 1.76], [452, 1.83], [452, 1.82], [453, 1.83], [453, 1.83], [455, 1.88]]}]}, "structure": {"cell": {"a": 11.142}, "sites": [["Ta", "24e", 0.2962, 0, 0], ["Ni", "32f", 0.1167, 0.1167, 0.1167], ["Ni", "32f", 0.3325, 0.3325, 0.3325], ["Si", "4a", 0, 0, 0], ["Si", "24d", 0, 0.25, 0.25]], "relaxed_in": "r²SCAN", "starting_structure": "a calculated one from the Materials Project"}, "ground_state": {"method": "r²SCAN", "program": "dft", "energy_above_hull_meV_per_atom": 0, "magnetic_order": "none"}, "notes_on_the_results": {"notes": ["The wavevectors were chosen by the learned potentials PET-OMAD and PET-MAD, which give 8.5 and 8.7 × 10⁻⁶/K for the mean coefficient at 300 K, on structures that the potentials relaxed and DFT didn't. In our tests on smaller cells such a set typically missed a denser one's mean coefficient by 1%, and one time in ten by 4%.", "No mode at these wavevectors has a negative Grüneisen parameter.", "In DFT the crystal has no imaginary mode at the wavevectors that were calculated for these numbers, near the volume that zero-point motion gives it. The electrons are smeared by 0.25 eV, which can hide an instability that comes from states near the Fermi level. The crystal is stable throughout the zone in the learned potentials PET-OMAD, PET-MAD and PET-OMat, on structures that the potentials relaxed and DFT didn't.", "A separate calculation of its harmonic spectrum, by frozen waves, found no imaginary mode at its own wavevectors."]}, "run_times": {"this_property": ["The learned potential PET-OMAD, relaxation, and quasi-harmonic phonons in supercells (29-atom unit cell): 3.5 min on 4 vCPUs (Intel Xeon).", "The learned potential PET-MAD, relaxation, and quasi-harmonic phonons in supercells (29-atom unit cell): 5.3 min on 4 vCPUs (Intel Xeon).", "The learned potential PET-OMat, relaxation, and quasi-harmonic phonons in supercells (29-atom unit cell): 3.5 min on 4 vCPUs (Intel Xeon).", "r²SCAN single point, 12 runs (29 atoms, 5×5×5 k-mesh): 30 to 39 s each on 4 vCPUs, summing to 7.2 min.", "r²SCAN single point, 16 runs (58 atoms, 36 k-points): 45 s to 2.6 min each on 16 vCPUs, summing to 17 min.", "Together these used 6.0 vCPU-hours."]}}